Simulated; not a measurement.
{"formula": "C18H30N12NiO8S6", "space_group": "P-1", "property": "electric field gradients and quadrupole couplings", "method": {"name": "r²SCAN+rVV10", "program": "our DFT code", "known_error": "In our tests on 74 crystals, 83 quadrupole couplings of various elements lay typically 10% from the measured ones, and within 25% four times in five, though small ones can be far off."}, "notes": ["The gradients are for atoms at rest. Vzz is the tensor's principal value of largest size. A coupling is the size of eQVzz/h, for the isotope's tabulated quadrupole moment Q (Stone, IAEA, INDC(NDS)-0833, 2021). A site's number counts its element's sites in the structure's order.", "The gradient at Ni is less sure than the known error says. In our repeats of gradients over 0.3 × 10²¹ V/m² that passed our other checks, our DFT code's and VASP's sizes differed by over a quarter at 17 of 48 sites of Ni and 12 of 44 of Ir, against 4% of all others.", "Our tests had no ²H, and no ¹⁴N in a molecule. Where water or a CH₃, NH₃ or NH₄ group turns, a measured coupling is an average, and can be far smaller."], "caution": "Some of these results are doubtful; see the notes after them.", "values": {"sites": {"Ni": {"Vzz_1e21_V_per_m2": -17.7, "asymmetry": 0.39, "isotope": "61Ni", "quadrupole_coupling_size_MHz": 69.4, "highest_NQR_line_MHz": 35.5}, "C1": {"Vzz_1e21_V_per_m2": 3.13, "asymmetry": 0.07}, "C2": {"Vzz_1e21_V_per_m2": 3.21, "asymmetry": 0.27}, "C3": {"Vzz_1e21_V_per_m2": 3.36, "asymmetry": 0.07}, "C4": {"Vzz_1e21_V_per_m2": -2.08, "asymmetry": 0.15}, "C5": {"Vzz_1e21_V_per_m2": 3.07, "asymmetry": 0.21}, "C6": {"Vzz_1e21_V_per_m2": 2.37, "asymmetry": 0.32}, "C7": {"Vzz_1e21_V_per_m2": 2.56, "asymmetry": 0.35}, "C8": {"Vzz_1e21_V_per_m2": 2.37, "asymmetry": 0.43}, "C9": {"Vzz_1e21_V_per_m2": 2.64, "asymmetry": 0.56}, "O1": {"Vzz_1e21_V_per_m2": 12.5, "asymmetry": 0.07, "isotope": "17O", "quadrupole_coupling_size_MHz": 7.77, "highest_NQR_line_MHz": 2.33}, "O2": {"Vzz_1e21_V_per_m2": 12.2, "asymmetry": 0.07, "isotope": "17O", "quadrupole_coupling_size_MHz": 7.57, "highest_NQR_line_MHz": 2.27}, "O3": {"Vzz_1e21_V_per_m2": -12.6, "asymmetry": 0.89, "isotope": "17O", "quadrupole_coupling_size_MHz": 7.82, "highest_NQR_line_MHz": 2.11}, "O4": {"Vzz_1e21_V_per_m2": 12.3, "asymmetry": 0.12, "isotope": "17O", "quadrupole_coupling_size_MHz": 7.6, "highest_NQR_line_MHz": 2.27}, "N1": {"Vzz_1e21_V_per_m2": 8.7, "asymmetry": 0.58, "Vzz_axis": "towards a neighbouring N", "isotope": "14N", "quadrupole_coupling_size_MHz": 4.3, "highest_NQR_line_MHz": 3.84}, "N2": {"Vzz_1e21_V_per_m2": -10.6, "asymmetry": 0.76, "Vzz_axis": "at 89° to the line to its nearest atom, an H", "isotope": "14N", "quadrupole_coupling_size_MHz": 5.23, "highest_NQR_line_MHz": 4.92}, "N3": {"Vzz_1e21_V_per_m2": -10.8, "asymmetry": 0.34, "Vzz_axis": "at 41° to its shortest bond (to C)", "isotope": "14N", "quadrupole_coupling_size_MHz": 5.36, "highest_NQR_line_MHz": 4.48}, "N4": {"Vzz_1e21_V_per_m2": -7.3, "asymmetry": 0.33, "Vzz_axis": "at 89° to the line to its nearest atom, an H", "isotope": "14N", "quadrupole_coupling_size_MHz": 3.61, "highest_NQR_line_MHz": 3.0}, "N5": {"Vzz_1e21_V_per_m2": -6.66, "asymmetry": 0.51, "Vzz_axis": "at 87° to the line to its nearest atom, an H", "isotope": "14N", "quadrupole_coupling_size_MHz": 3.29, "highest_NQR_line_MHz": 2.89}, "N6": {"Vzz_1e21_V_per_m2": -8.77, "asymmetry": 0.56, "Vzz_axis": "at 86° to the line to its nearest atom, an H", "isotope": "14N", "quadrupole_coupling_size_MHz": 4.34, "highest_NQR_line_MHz": 3.86}, "H1": {"Vzz_1e21_V_per_m2": 2.86, "asymmetry": 0.06, "isotope": "2H", "quadrupole_coupling_size_MHz": 0.198, "highest_NQR_line_MHz": 0.151}, "H2": {"Vzz_1e21_V_per_m2": 2.61, "asymmetry": 0.16, "isotope": "2H", "quadrupole_coupling_size_MHz": 0.18, "highest_NQR_line_MHz": 0.142}, "H3": {"Vzz_1e21_V_per_m2": 3.06, "asymmetry": 0.15, "isotope": "2H", "quadrupole_coupling_size_MHz": 0.212, "highest_NQR_line_MHz": 0.167}, "H4": {"Vzz_1e21_V_per_m2": 2.88, "asymmetry": 0.05, "isotope": "2H", "quadrupole_coupling_size_MHz": 0.199, "highest_NQR_line_MHz": 0.152}, "H5": {"Vzz_1e21_V_per_m2": 2.88, "asymmetry": 0.05, "isotope": "2H", "quadrupole_coupling_size_MHz": 0.199, "highest_NQR_line_MHz": 0.152}, "H6": {"Vzz_1e21_V_per_m2": 3.41, "asymmetry": 0.12, "isotope": "2H", "quadrupole_coupling_size_MHz": 0.236, "highest_NQR_line_MHz": 0.184}, "H7": {"Vzz_1e21_V_per_m2": 2.85, "asymmetry": 0.06, "isotope": "2H", "quadrupole_coupling_size_MHz": 0.197, "highest_NQR_line_MHz": 0.151}, "H8": {"Vzz_1e21_V_per_m2": 2.26, "asymmetry": 0.3, "isotope": "2H", "quadrupole_coupling_size_MHz": 0.156, "highest_NQR_line_MHz": 0.129}, "H9": {"Vzz_1e21_V_per_m2": 3.77, "asymmetry": 0.09, "isotope": "2H", "quadrupole_coupling_size_MHz": 0.26, "highest_NQR_line_MHz": 0.201}, "H10": {"Vzz_1e21_V_per_m2": 2.7, "asymmetry": 0.12, "isotope": "2H", "quadrupole_coupling_size_MHz": 0.186, "highest_NQR_line_MHz": 0.145}, "H11": {"Vzz_1e21_V_per_m2": 3.7, "asymmetry": 0.16, "isotope": "2H", "quadrupole_coupling_size_MHz": 0.256, "highest_NQR_line_MHz": 0.202}, "H12": {"Vzz_1e21_V_per_m2": 3.03, "asymmetry": 0.2, "isotope": "2H", "quadrupole_coupling_size_MHz": 0.21, "highest_NQR_line_MHz": 0.167}, "H13": {"Vzz_1e21_V_per_m2": 2.97, "asymmetry": 0.19, "isotope": "2H", "quadrupole_coupling_size_MHz": 0.205, "highest_NQR_line_MHz": 0.164}, "H14": {"Vzz_1e21_V_per_m2": 3.43, "asymmetry": 0.15, "isotope": "2H", "quadrupole_coupling_size_MHz": 0.237, "highest_NQR_line_MHz": 0.187}, "H15": {"Vzz_1e21_V_per_m2": 3.02, "asymmetry": 0.23, "isotope": "2H", "quadrupole_coupling_size_MHz": 0.209, "highest_NQR_line_MHz": 0.168}, "S1": {"Vzz_1e21_V_per_m2": -1.75, "asymmetry": 0.67, "isotope": "33S", "quadrupole_coupling_size_MHz": 2.94, "highest_NQR_line_MHz": 1.58}, "S2": {"Vzz_1e21_V_per_m2": 19.7, "asymmetry": 0.28, "isotope": "33S", "quadrupole_coupling_size_MHz": 33.0, "highest_NQR_line_MHz": 16.7}, "S3": {"Vzz_1e21_V_per_m2": 21.4, "asymmetry": 0.45, "isotope": "33S", "quadrupole_coupling_size_MHz": 35.9, "highest_NQR_line_MHz": 18.5}}}, "structure": {"cell": {"a": 7.185, "b": 9.851, "c": 11.087, "alpha": 86.13, "beta": 77.76, "gamma": 75.56}, "sites": [["Ni", "1a", 0, 0, 0], ["C", "2i", 0.0068, 0.1776, 0.4604], ["C", "2i", 0.018, 0.7467, 0.6474], ["C", "2i", 0.0813, 0.7604, 0.4259], ["C", "2i", 0.1284, 0.6086, 0.6422], ["C", "2i", 0.1904, 0.6228, 0.4202], ["C", "2i", 0.2155, 0.5433, 0.5279], ["C", "2i", 0.3193, 0.8357, 0.1147], ["C", "2i", 0.3262, 0.3978, 0.5191], ["C", "2i", 0.4361, 0.8669, 0.6917], ["O", "2i", 0.0151, 0.6142, 0.88], ["O", "2i", 0.0969, 0.387, 0.7821], ["O", "2i", 0.3314, 0.4643, 0.0626], ["O", "2i", 0.3555, 0.5002, 0.7982], ["N", "2i", 0.045, 0.8074, 0.0437], ["N", "2i", 0.2199, 0.749, 0.0876], ["N", "2i", 0.3914, 0.3396, 0.4132], ["N", "2i", 0.4485, 0.7959, 0.797], ["N", "2i", 0.4771, 0.7864, 0.162], ["N", "2i", 0.4891, 0.2034, 0.4148], ["H", "2i", 0.0503, 0.2058, 0.264], ["H", "2i", 0.0462, 0.7447, 0.9721], ["H", "2i", 0.0684, 0.207, 0.8867], ["H", "2i", 0.0602, 0.8193, 0.3417], ["H", "2i", 0.0976, 0.0715, 0.4556], ["H", "2i", 0.2099, 0.4317, 0.0818], ["H", "2i", 0.2561, 0.5726, 0.3322], ["H", "2i", 0.261, 0.6396, 0.0937], ["H", "2i", 0.3588, 0.4751, 0.9731], ["H", "2i", 0.3508, 0.3391, 0.6035], ["H", "2i", 0.4037, 0.8509, 0.8756], ["H", "2i", 0.4565, 0.145, 0.8085], ["H", "2i", 0.5219, 0.6825, 0.1843], ["H", "2i", 0.4901, 0.3085, 0.201], ["H", "2i", 0.5138, 0.8536, 0.5041], ["S", "2i", 0.1508, 0.5195, 0.785], ["S", "2i", 0.2417, 0.0119, 0.0827], ["S", "2i", 0.3248, 0.0401, 0.6851]], "relaxed_in": "r²SCAN+rVV10", "starting_structure": "a measured one from the Crystallography Open Database"}, "ground_state": {"method": "r²SCAN+rVV10", "program": "our DFT code", "energy_above_hull_meV_per_atom": 197, "magnetic_order": "none"}, "notes_on_the_results": {"notes": ["By Löwdin's projections, N2's p orbital along the axis of Vzz holds 1.63 electrons, and the two across it 1.17 each on average; N3's p orbital along the axis of Vzz holds 1.57 electrons, and the two across it 1.09 each on average; N6's p orbital along the axis of Vzz holds 1.57 electrons, and the two across it 1.17 each on average. These counts move charge from anions to cations, so they compare only between sites with like neighbours, and to about 0.03 electron. In our tests such counts followed large changes of a gradient, but not always those of about 10%.", "Where the asymmetry is near 1, Vzz's sign and axis say little.", "The remaining notes are on the crystal's structure and ground state.", "In our tests on crystals of molecules, so narrow a gap in r²SCAN+rVV10 was typically 40 to 50% narrower than HSE06's."]}, "run_times": {"this_property": ["Our DFT code, r²SCAN+rVV10 single point with electric field gradients (75 atoms, 60 k-points): 95 s on 16 vCPUs (Intel Xeon).", "Our DFT code, r²SCAN+rVV10 single point (75 atoms, 60 k-points): 57 s on 16 vCPUs (Intel Xeon).", "Together these used 41 vCPU-minutes."]}}